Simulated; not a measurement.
{"formula": "LaRhAl3", "space_group": "I4mm", "property": "relaxed structure and formation energy", "method": {"name": "r²SCAN", "program": "dft", "known_error": "On alloys and other crystals with few anions or none in our tests, it missed measured formation enthalpies by 0.05 eV per atom and volumes by 1.5% on average. Its competing phases and elements may have used any of our builds. Put on one zero, their energies agreed within 0.13 meV per atom in nine of ten, but about one magnetic run in fifty ended in another state."}, "notes": ["A learned potential took the relaxation's first steps, and DFT finished it. No distortion of lower symmetry was looked for, except any that an order of spins or orbitals brings, so the crystal may be unstable against one.", "The hull is built from a list of measured and predicted phases of these elements, in the same method. Most of those were relaxed by a learned potential and then loosely by DFT, which in a few left the potential's cell as it was.", "In our tests the cohesive energies of 22 transition metals missed by 0.4 eV per atom on average, and a compound carries its elements' errors in proportion.", "The states at the Fermi level are averaged over about 0.1 eV.", "A label such as Al1 counts that element's sites, in the structure's order.", "The formation energy is relative to double hcp La, fcc Rh and fcc Al.", "Our list of phases has no other structure of this formula, so none was compared."], "values": {"formation_energy_eV_per_atom": -0.726, "energy_above_hull_meV_per_atom": 73, "cohesive_energy_eV_per_atom": 4.76, "band_gap_eV": 0.0, "states_at_fermi_level_per_eV_per_atom": 0.6, "unenhanced_sommerfeld_coefficient_mJ_per_K2_per_mol_of_atoms": 1.41, "density_g_per_cm3": 5.32, "volume_Å3_per_atom": 20.17, "magnetic_order": "none", "dimensions_of_bonding": 3, "is_polar": true, "nearest_neighbours_Å": {"Rh–Al": 2.46, "La–Al": 3.21}, "neighbours": {"La": "12 Al (4 at 3.21 and 8 at 3.46 Å) and 4 Rh at 3.39 Å", "Rh": "5 Al (1 at 2.46 and 4 at 2.49 Å) and 4 La at 3.39 Å", "Al1": "1 Rh at 2.46 Å, 4 Al at 2.75 Å and 4 La at 3.21 Å", "Al2": "2 Rh at 2.49 Å (120° apart), 6 Al (2 at 2.75 and 4 at 3.05 Å) and 4 La at 3.46 Å [distorted cuboctahedron]"}, "lowest_mixture_of_other_formulas": [{"formula": "La2Rh3Al9", "space_group": "Cmcm", "share_of_atoms": 0.56, "formation_energy_eV_per_atom": -0.833, "structure_is_from": "the Materials Project"}, {"formula": "LaRhAl2", "space_group": "Cmcm", "share_of_atoms": 0.32, "formation_energy_eV_per_atom": -0.837, "structure_is_by_analogy": true}, {"formula": "LaAl2", "space_group": "Fd-3m", "share_of_atoms": 0.12, "formation_energy_eV_per_atom": -0.541, "structure_is_from": "the Materials Project"}], "energy_above_that_mixture_meV_per_atom": 73}, "structure": {"cell": {"a": 4.319, "c": 10.809}, "sites": [["La", "2a", 0, 0, 0], ["Rh", "2a", 0, 0, 0.364], ["Al", "2a", 0, 0, 0.5918], ["Al", "4b", 0, 0.5, 0.2497]], "relaxed_in": "r²SCAN", "before_relaxation": {"source": "a calculated one from the Open Quantum Materials Database", "space_group": "I4mm", "cell": {"a": 4.327, "c": 10.86}, "sites": [["La", "2a", 0, 0, 0], ["Rh", "2a", 0, 0, 0.3649], ["Al", "2a", 0, 0, 0.5919], ["Al", "4b", 0, 0.5, 0.2488]]}}, "notes_on_the_results": {"notes": ["No lower state came from starting with parallel or opposed spins."]}, "run_times": {"relaxation_and_ground_state": ["The learned potential PET-MAD, first guess at the structure, which DFT may not use (5 atoms): 9 s on 4 vCPUs (Intel Xeon).", "r²SCAN single point, 10 runs: from 7 s (5 atoms, 400 k-points, light settings) to 19 s (10 atoms, 200 k-points, spin-polarised, light settings) on 4 vCPUs (AMD EPYC), summing to 1.9 min.", "r²SCAN single point (10 atoms, 256 k-points, spin-polarised, light settings): 13 s on 16 vCPUs (AMD EPYC).", "r²SCAN relaxation (5 atoms, 400 k-points, 5 steps): 10 s on 4 vCPUs (AMD EPYC).", "r²SCAN single point with band energies (5 atoms, 512 k-points, bands at 199 k-points): 15 s on 4 vCPUs (AMD EPYC).", "Together these used 13 vCPU-minutes."]}}